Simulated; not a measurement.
{"formula": "InSnSe", "space_group": "P-3m1", "property": "one free layer's structure and bands, and the energy to peel it off the crystal", "method": {"name": "r²SCAN+rVV10", "program": "dft", "known_error": "In our tests its exfoliation energies lay within the wide scatter of measurements for three crystals and 35% under the one measurement for a fourth, and of gapless layers only graphene has been compared, whose work function it put 0.3 eV too low."}, "notes": ["The layer's values leave out spin–orbit coupling.", "The shortest contact between the crystal's layers is Se–Se.", "The layer was relaxed with about 14 Å of vacuum between its images, keeping its symmetry, and wasn't tested for distortions or unstable vibrations. Its cell is converged to about 0.3% by its stress, with any steps made between relaxations in fixed cells.", "The space group and the ground state are the bulk crystal's, as are the sizes of the errors in the later notes, though their warnings about the method hold for the layer too."], "caution": "Some of these results are doubtful; see the notes after them.", "structure": {"free_layer": {"layer_group_in_its_standard_setting": "p-3m1", "cell": {"a": 4.255, "b": 4.255, "gamma": 120.0}, "columns": ["element", "x", "y", "height_Å"], "atoms": [["In", 0.6667, 0.3333, -3.385], ["In", 0.3333, 0.6667, 3.385], ["Sn", 0.6667, 0.3333, -0.591], ["Sn", 0.3333, 0.6667, 0.591], ["Se", 0.3333, 0.6667, -4.5], ["Se", 0.6667, 0.3333, 4.5]], "relaxed_in": "r²SCAN+rVV10"}, "bulk_crystal": {"cell": {"a": 4.276, "c": 11.943}, "sites": [["In", "2d", "1/3", "2/3", 0.2177], ["Sn", "2d", "1/3", "2/3", 0.4517], ["Se", "2d", "1/3", "2/3", 0.8747]], "relaxed_in": "r²SCAN+rVV10", "starting_structure": "a calculated one from the Alexandria database"}}, "values": {"exfoliation_energy_meV_per_Å2": 16.4, "exfoliation_energy_meV_per_atom": 43, "exfoliation_energy_from_a_better_stacking_meV_per_Å2": 16.8, "layer_band_gap_eV": 0.0, "layer_states_at_fermi_level_per_eV_per_atom": 0.09, "layer_band_overlap_eV": 0.17, "layer_work_function_eV": 4.68, "layer_magnetic_order": "none", "layer_thickness_between_outermost_nuclei_Å": 9.0, "layer_strain_when_freed_percent": -0.5, "layer_spacing_in_the_crystal_Å": 11.94, "shortest_contact_between_layers_Å": 3.88}, "ground_state": {"method": "r²SCAN+rVV10", "program": "dft", "energy_above_hull_meV_per_atom": 86, "magnetic_order": "none"}, "notes_on_the_results": {"notes": ["By an estimate from runs of rigid layers, the crystal would gain 0.4 meV/Å² by sliding its layers to another stacking.", "The layer's bands overlap only slightly, and the method makes gaps too narrow, so the real layer may have one."]}, "run_times": {"this_property": ["r²SCAN+rVV10 single point, 5 runs (6 atoms, 1,014 k-points): 8 to 23 s each on 16 vCPUs (AMD EPYC), summing to 73 s.", "r²SCAN+rVV10 single point, 2 runs (6 atoms, 169 k-points, cell with vacuum): 9 to 14 s each on 4 vCPUs (AMD EPYC).", "r²SCAN+rVV10 relaxation in a fixed cell, 3 runs (6 atoms, 169 k-points, cell with vacuum): from 8 s (4 steps) to 9 s (6 steps) on 16 vCPUs, summing to 25 s.", "r²SCAN+rVV10 single point with band energies, 3 runs (6 atoms, 169 k-points, cell with vacuum): from 8 s (bands at 45 k-points) to 12 s (bands at 232 k-points) on 16 vCPUs (AMD EPYC), summing to 30 s.", "r²SCAN+rVV10 single point with band energies (6 atoms, 169 k-points, bands at 43 k-points, cell with vacuum): 19 s on 4 vCPUs (AMD EPYC).", "Together these used 37 vCPU-minutes."]}}